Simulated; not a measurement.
{"film": "Ru", "face": "Ru(10-15)", "precursor": "Ru(dmpd)2", "co_reactants": ["O2"], "abbreviations": {"dmpd": "2,4-dimethylpentadienyl, C7H11", "Hdmpd": "2,4-dimethyl-1,3-pentadiene, C7H12"}, "about": "A calculated cycle of thermal atomic layer deposition (ALD), in growth on one face of the film itself, so it says nothing of nucleation on another material. Its values are calculated, and use a measurement only where they say so. The precursor and the process may never have been tried, and volatility wasn't calculated. * marks an adsorbed species, (g) a gas and (s) a solid. Formulas show which atoms are joined, and no multiple bonds.", "caveat": "In rev-vdW-DF2's tests of this slab with Cl, CO and an adatom, a finer k-mesh than the energies' moved an energy of adsorption by up to 0.01 eV (0.6%), a wider cell (where the site was the same) by 0.01 eV (0.6%), and more held layers by 0.13 eV (7.0%), where the percentages are of those energies' mean size.", "series": ["Thermal ALD on Ru(10-15) with O2, in which the metal's precursor changes", "Thermal ALD on Ru(10-15) from Ru(dmpd)2, in which the co-reactant changes", "Thermal ALD from Ru(dmpd)2 and O2, in which the film or its face changes"], "conditions": "Ru(dmpd)2 at 10 Pa for 2 s, then O2 at 100 Pa for 10 s, each followed by 5 s in vacuum.", "method": {"slab": "The slab was cut from the crystal at rev-vdW-DF2's lattice (a = 2.711, c = 4.276 Å), and is 7.2 Å thick, with its lowest 50% of atoms held. It has narrow (0001) terraces, between steps of both close-packed sorts.", "dft": "Plane-wave PAW DFT in our DFT code. Each adsorbed fragment and each step was calculated alone on a slab about 11 to 14 Å wide. Learned potentials proposed poses and paths, and rev-vdW-DF2 gave the structures and the adsorbates' harmonic vibrations. r²SCAN+rVV10, optB88-vdW and RPBE are single points on those. optB88-vdW is close kin to rev-vdW-DF2, so their agreement shows little. RPBE has no dispersion, and can leave a molecule unbound on those structures, which acts as a false barrier to its landing, so its kinetics means little for bulky precursors.", "network": "The steps were listed by rule: the loss of each ligand, the scissions of small fragments, chosen transfers of H and of ligands, and the ways to volatile products. A step outside that list may be faster. A metal complex or silane that any of our cycles doses is taken only in the pose in which it lands, even where a step makes it on the face. Some have a form that is lower by 0.2 to about 2 eV, so such a step can be far too slow. A larger ligand breaks down only by the one or two routes that a rough search with the learned potential PET-MAD found easiest, and takes H in one order. That choice matters: for one Ru precursor, adding other cycles' carbon fragments cut the growth 7 to 600 times, and the precursor's own deposition thousands of times.", "rates": "Harmonic transition-state theory, on the adsorbates' own modes less a saddle's lowest, with those under 50 cm⁻¹ raised to that, and ideal gases with their full entropy. There's no tunnelling, and equivalent paths count once. Diffusion and a molecule's landing in its adsorbed state are assumed to have no barrier. An atom joins or leaves a solid, with no barrier, as a bare adatom. On a flat face a lone one usually lies well above the solid, so the last ligand may leave more easily at a real step or island. A metal atom can also do so with one of the face's O, as at a kink, and in a further run with one halogen. Either can give etching, which may or may not be real. Where DFT's layers of a compound film's own elements, or of Al or Zn, gather into islands, atoms also pass straight between those and the solids, which can speed etching as well as growth, though a step's values are a lone adatom's. Other atoms first have to leave theirs.", "simulation": "Our own mean-field rate equations, with 15 sites a nm² and nothing fitted to measurements, ran from the clean face for up to 100 cycles. Residues can go on building up for thousands, so even a growth that isn't marked as still changing may later fall, or stop. By-products never return, one with a metal, Si or B but no C or H leaves no faster than its vapour pressure in that functional allows (where it isn't also a reactant, and the calculated solids and 100 Pa of O2 can make it up; RPBE's is often many powers of ten above the others', and can give false etching), and the face keeps its structure. In a cycle, residues stay on top and block the face, and a solid that their chemical potentials favour is only noted. The precursor was also run by itself, on the steps that all its cycles on this face share, and once more with its metal's carbides, nitrides, oxides and phosphides free to grow and one atomic layer of the film within reach. Any carbon of its own can also become graphite, with no barrier, in a third such run, and in no other. In those three its own O, and its N except on a nitride, are crowded as its other fragments are. No other solid has a surface of its own, so the model can miss the growth of an oxide that ends a real window. The cycles ended sooner only where they repeated exactly, or were very slow to integrate. Any others are marked as still changing if their deposit varied by over 5% plus 0.005 atoms a nm² in the last 30, unless they swing. A swing's mean can depend on the time steps. Bare foreign adatoms that are under 1e-20 a site name no solid, unless the face also holds islands of them, or bare carbon chains.", "crowding": "A fragment's binding weakens as in DFT's layers of it, or of one with the same two or more atoms other than H, and steeply beyond the densest, which a small cell can make too sharp for a large ligand. Any other, and NH3, is raised by the layer's spreading pressure times its van der Waals footprint, and if it's volatile by at most its binding. Any attraction in DFT's layers is left out, unless single atoms gather into islands. A gas with a calculated vapour pressure counts as volatile above 1e-4 Pa, a sharp switch that can itself start or stop the growth. Only this cycle's own layers lend their curves, so another cycle on this face may crowd the same fragment differently. A molecule that may lie on top of the layer takes almost no room, so one that evaporates slowly can pile up past a layer. A metal complex's saddle is raised as its reactants are, and any other by the mean of its two sides. There are no hydrogen bonds between unlike species, so NH3 and H2O are hindered too much. In 5678 of our rev-vdW-DF2 calculations of a fragment or a saddle in a layer of another, made after this rule was chosen, the mean rise was 0.52 eV, and 0.80 eV by this rule, whose mean error was 0.50 eV (77% of the rises' mean size). 40% of those layers were of O, CO, Cl or F, and 75% on pure metals. A full layer can jam, since a step's products need their whole size in it, which can give a false lack of growth. Growth can be very sensitive to those sizes: making one residue 7% smaller cut one cycle's a hundredfold, and giving fragments that differ only in H their own sizes, in place of one, moved some onsets by over 200 K, in several functionals alike. The model also assumes that H crowds only H, that bare metal atoms crowd only each other, that a co-reactant's own O, N, halogen, Si, B, Al or Zn species crowd only each other (but for O beside a halide or oxide precursor), and that all the rest crowd each other. In DFT's layers those groups do crowd each other. The assumption stands in for a real layer's defects and for reactions on top of it, so the groups' amounts can add up to more than a real face holds. One further run has a single group. Where a layer was calculated in two cells, and its lone fragment binds more strongly in the wider one than in the narrower, that gain is left out, as is any smaller repulsion. Here an adsorbed metal atom with two or more O and nothing else is crowded as those O are, since by its footprint it would take the place of a layer of O. DFT's few cells of such oxides among O crowd them less than that, so their escape may be underestimated."}, "checks_against_measurements": ["This model missed our pass mark against published processes (70% of each outcome right, and temperatures within 50 K, better than guessing their median and 75% in order). So did an earlier version, whose cases guided its changes. It ran at its own doses, on flat faces, and is fitted to no case, but wasn't built blind to any. Growth counted, self-limited or not, at any temperature that the paper tried, unless one foreign solid stayed favoured. The figures are rev-vdW-DF2's. Its new cases are too few for a pass. Of 6 processes that grew the metal, it grew it in 3, but all of those are just old cases with one more dose. In 6 that grew an oxide or a nitride, it grew no metal, but nothing else either. For 7 precursors, its temperatures of decomposition were a mean 219 K from the published ones (42% of the absolute temperature; +162 K with its sign), or 120 K (23%; +40 K) if their carbon can become graphite, against 85 K for guessing their median. Many of the published ones are only upper bounds, and one is disputed. On the old cases, which are no test of the changes, it grew the metal in 19 of the 24 that did (RPBE in 4, and rev-vdW-DF2 in 2 if every adsorbate crowds every other), and wrongly in 3 of the 11 that didn't. It was off by 78 K (16%; +58 K) in 18 lowest reported temperatures of growth, against 47 K for guessing, and by 267 K (50%; +255 K) in 8 of decomposition, or 126 K (24%; +37 K) with graphite, against 86 K. Temperatures outside 50 to 650 °C count as those ends, and without graphite 9 of the 15 precursors didn't decompose below 650 °C. Most of the processes that grew the metal burn the ligands of Ru, Rh or Ir, and none confirms the model's growth from a chloride, or of a silicide or an aluminide.", "Against the tabulated enthalpies of 26 whole reactions of 12 precursors (halides, carbonyls and RuO₄), for each molecule of precursor, the mean absolute error was 1.57 eV (47% of the mean size) in rev-vdW-DF2, 1.59 (47%) in r²SCAN+rVV10, 1.94 (57%) in optB88-vdW and 1.76 (52%) in RPBE. Every one was too far uphill in every method, so the methods' spread doesn't show this error. VASP repeated three of them in all but RPBE, and was a further 0.05 to 0.36 eV uphill (2% to 13% of the error). In rev-vdW-DF2, 93 differences between them of over 0.3 eV (5.1 on average) were 15% off, and 95% had the right sign. So rev-vdW-DF2 missed our pass mark (0.5 eV and 15%). For 3 that burn two precursors' ligands, the mean absolute error was 5.53 eV (8.9% of the mean size) in rev-vdW-DF2, 4.46 (7.1%) in r²SCAN+rVV10, 5.67 (9.1%) in optB88-vdW and 4.88 (7.8%) in RPBE. So rev-vdW-DF2 missed our pass mark (the same).", "Against 15 barriers of small molecules on Ru, Rh, Ir and NiAl, derived from measurements (three are those of functionals that match molecular beams, one of them RPBE), the mean absolute error was 0.41 eV (46% of the mean size) in rev-vdW-DF2, 0.50 (55%) in r²SCAN+rVV10, 0.35 (39%) in optB88-vdW and 0.16 (18%) in RPBE. On average rev-vdW-DF2 put the 7 from the gas 0.56 eV (77%) too low, the 5 splittings on the surface 0.29 eV (31%) too low and the 3 recombinations 0.28 eV (22%) too high. In rev-vdW-DF2, 29 differences between them of over 0.2 eV (0.87 on average) were 58% off, and 86% had the right sign. So rev-vdW-DF2 missed our pass mark (0.2 eV and 25%, with differences under 50% off and 85% right in sign). RPBE met it. Trends between faces are barely tested. No measured case had a halogen, a precursor or a large ligand, or was on Mo or a silicide.", "Against 9 binding energies of H, O and small molecules on Ru, Rh and Ir, derived from measurements, the mean absolute error was 0.33 eV (29% of the mean size) in rev-vdW-DF2, 0.49 (43%) in r²SCAN+rVV10, 0.33 (29%) in optB88-vdW and 0.29 (25%) in RPBE. In rev-vdW-DF2, all of them were too strong. RPBE's error is mostly that of NH₃ and two alkanes, which it binds too weakly or not at all. In rev-vdW-DF2, 7 differences between them of over 0.2 eV (0.61 on average) were 25% off, and 100% had the right sign. So rev-vdW-DF2 missed our pass mark (0.2 eV and 25%, with differences under 50% off and 85% right in sign). Trends between faces are barely tested. No measured case had a halogen, a precursor or a large ligand, or was on Mo or a compound."], "this_network": {"fragments": 92, "steps": {"with a saddle": 165, "with no saddle on their lowest proposed path": 1, "with an estimated top": 3}, "layers": 11}, "how_steps_are_given": "Each functional's list is the reaction energy and the barrier (electronic, in eV), and log10 of the rate constant per second at 200, 300 and 400 °C. All are for the bare face, and count from reactants that lie apart, so crowding changes them. A rate is the constant times each reactant's coverage, and a landing's is for one site at its dose's pressure. The bonds and the prefactor are rev-vdW-DF2's, and the prefactor goes with the electronic barrier at 300 °C. The lists of fastest steps rank only scissions, chosen transfers and desorption, and not additions or most other reverse steps, which may be faster.", "cycle": {"simulation": "rev-vdW-DF2's at 300 °C", "outcome": "self-limited growth", "its last cycle's balance for each Ru atom, to two figures, without traces but with side reactions, which an endless supply of gas can make huge": "Ru(dmpd)2(g) + 8.1 O2(g) → Ru(s) + 0.69 Hdmpd(g) + 6.1 CO2(g) + 3.1 CO(g) + 5.8 H2(g) + 1.1 H2O(g)", "route": "One closed route along that cycle's net flows, for one unit of Ru. Others run beside it, so its net reaction needn't be the balance.", "net": {"reaction": "Ru(dmpd)2(g) + 7/6 O2(g) → Ru(s) + 11/6 Hdmpd(g) + 7/6 CO2(g)", "electronic energy, and free energy at 200, 300 and 400 °C with each gas at 1 bar, in eV": {"rev-vdW-DF2": [-5.64, -6.61, -6.81, -7.02], "r²SCAN+rVV10": [-5.49, -6.46, -6.67, -6.87], "optB88-vdW": [-5.69, -6.66, -6.87, -7.07], "RPBE": [-6.1, -7.07, -7.28, -7.48]}, "agreement": "The functionals agree on the sign at 300 °C, where they differ by up to 0.61 eV, or 9% of its mean size.", "by_other_methods": {"about": "Enthalpy at 298 K, partly from measurement. The gases and the solid's free atoms are in each method, in Gaussians, with rev-vdW-DF2's vibrations. The atoms condense by their elements' measured enthalpies of sublimation (CRC Handbook, 2000), and a compound forms from its elements in rev-vdW-DF2. It has no spin–orbit coupling, whose lowering of a heavy atom would put deposition further downhill. No rate or simulation uses it. Against the tabulated enthalpies of 12 reductions of gaseous halides and oxides by H₂, the mean absolute error was 0.46 eV (20% of the mean size) in ωB97M-V, 0.55 (23%) in ωB97M(2) and 0.35 (15%) in CCSD(T). So ωB97M-V missed our pass mark (0.5 eV and 15%). On the 26 reactions by which the slabs' methods were checked, the mean absolute error was 0.72 eV (21% of the mean size) in ωB97M-V, 0.85 (25%) in ωB97M(2) and 0.32 (9.4%) in CCSD(T). On the 3 that burn ligands, the mean absolute error was 1.68 eV (2.7% of the mean size) in ωB97M-V, 1.68 (2.7%) in ωB97M(2) and 0.32 (2.1%) in CCSD(T) (on the 1 that gave a value). No scored case had Rh or Ir.", "enthalpy_at_25_°C_eV": {"CCSD(T)": -5.69, "ωB97M-V": -6.17, "ωB97M(2)": -5.31}}}, "doses": [{"dose": "Ru(dmpd)2", "sum": "Ru(dmpd)2(g) → Ru(s) + 11/6 Hdmpd(g) + 7/12 C2*", "steps": [{"step": "Ru(dmpd)2(g) → Ru(dmpd)2*", "rev-vdW-DF2": [-4.76, 0.0, 3.7, 3.6, 3.6], "r²SCAN+rVV10": [-5.45, 0.0, 3.7, 3.6, 3.6], "optB88-vdW": [-4.5, 0.0, 3.7, 3.6, 3.6], "RPBE": [-1.31, 0.0, 3.7, 3.6, 3.6]}, {"step": "Ru(dmpd)2* → Ru(dmpd)* + dmpd*", "note": "Its top is the highest of several saddles.", "rev-vdW-DF2": [-2.25, 0.26, 10.1, 10.5, 10.7], "r²SCAN+rVV10": [-2.39, 0.33, 9.4, 9.9, 10.2], "optB88-vdW": [-2.39, 0.22, 10.5, 10.8, 11.0], "RPBE": [-2.77, 0.17, 11.0, 11.2, 11.4], "bonds_at_the_saddle": "Ru–C 2.20 Å", "log10_prefactor": 12.7}, {"step": "dmpd* → CH3C(CH)CHC(CH2)CH3* + H*", "times": "1/6", "rev-vdW-DF2": [0.35, 0.79, 6.3, 7.6, 8.5], "r²SCAN+rVV10": [0.31, 0.82, 6.0, 7.3, 8.3], "optB88-vdW": [0.52, 0.83, 5.9, 7.3, 8.2], "RPBE": [0.62, 0.77, 6.6, 7.8, 8.7], "bonds_at_the_saddle": "C–H 1.75 Å", "log10_prefactor": 14.5}, {"step": "CH3C(CH)CHC(CH2)CH3* → CH3C(CH)CHC(CH)CH3* + H*", "times": "1/6", "rev-vdW-DF2": [-0.36, 0.34, 9.5, 10.1, 10.5], "r²SCAN+rVV10": [-0.39, 0.37, 9.2, 9.8, 10.3], "optB88-vdW": [-0.4, 0.32, 9.7, 10.2, 10.6], "RPBE": [-0.4, 0.32, 9.8, 10.3, 10.7], "bonds_at_the_saddle": "C–H 1.59 Å", "log10_prefactor": 13.1}, {"step": "CH3C(CH)CHC(CH)CH3* → CH3C(C)CHC(CH)CH3* + H*", "times": "1/6", "rev-vdW-DF2": [-0.78, 0.25, 11.8, 12.1, 12.3], "r²SCAN+rVV10": [-0.95, 0.25, 11.8, 12.1, 12.3], "optB88-vdW": [-0.5, 0.37, 10.5, 11.0, 11.4], "RPBE": [-0.29, 0.34, 10.9, 11.3, 11.6], "bonds_at_the_saddle": "C–H 1.44 Å", "log10_prefactor": 14.3}, {"step": "CH3C(C)CHC(CH)CH3* → CH3C(CH)CHC(C)CH2* + H*", "times": "1/6", "rev-vdW-DF2": [-0.34, 0.08, 12.6, 12.7, 12.7], "r²SCAN+rVV10": [-0.32, 0.08, 12.6, 12.7, 12.7], "optB88-vdW": [-0.48, 0.12, 12.2, 12.3, 12.4], "RPBE": [-0.63, 0.12, 12.2, 12.3, 12.4], "bonds_at_the_saddle": "C–H 1.42 Å", "log10_prefactor": 13.4}, {"step": "CH3C(CH)CHC(C)CH2* → CH3C(C)CHC(C)CH2* + H*", "times": "1/6", "rev-vdW-DF2": [-0.95, 0.59, 8.1, 9.0, 9.7], "r²SCAN+rVV10": [-1.08, 0.63, 7.7, 8.7, 9.4], "optB88-vdW": [-0.85, 0.65, 7.5, 8.5, 9.2], "RPBE": [-0.65, 0.65, 7.5, 8.5, 9.2], "bonds_at_the_saddle": "C–H 1.66 Å", "log10_prefactor": 14.2}, {"step": "CH3C(C)CHC(C)CH2* → CH3C(C)CH* + CH2CC*", "times": "1/6", "rev-vdW-DF2": [0.24, 1.2, 1.1, 3.3, 4.9], "r²SCAN+rVV10": [0.21, 1.31, -0.1, 2.3, 4.0], "optB88-vdW": [0.19, 1.14, 1.6, 3.8, 5.3], "RPBE": [0.02, 1.06, 2.5, 4.5, 5.9], "bonds_at_the_saddle": "C–C 2.06 Å", "log10_prefactor": 13.8}, {"step": "CH3C(C)CH* → CH2C(C)CH* + H*", "times": "1/6", "rev-vdW-DF2": [0.26, 0.79, 5.4, 6.6, 7.5], "r²SCAN+rVV10": [0.2, 0.78, 5.5, 6.7, 7.6], "optB88-vdW": [0.32, 0.89, 4.4, 5.8, 6.8], "RPBE": [0.4, 0.94, 3.8, 5.3, 6.4], "bonds_at_the_saddle": "C–H 1.50 Å", "log10_prefactor": 13.6}, {"step": "CH2C(C)CH* → CH2C(C)C* + H*", "times": "1/6", "rev-vdW-DF2": [-0.11, 0.54, 9.0, 9.8, 10.3], "r²SCAN+rVV10": [-0.21, 0.5, 9.4, 10.1, 10.6], "optB88-vdW": [-0.01, 0.66, 7.7, 8.7, 9.4], "RPBE": [0.01, 0.69, 7.4, 8.5, 9.2], "bonds_at_the_saddle": "C–H 1.65 Å", "log10_prefactor": 14.5}, {"step": "CH2C(C)C* → CHC(C)C* + H*", "times": "1/6", "rev-vdW-DF2": [0.63, 1.08, 3.4, 5.1, 6.3], "r²SCAN+rVV10": [0.61, 1.11, 3.1, 4.9, 6.1], "optB88-vdW": [0.7, 1.19, 2.2, 4.2, 5.5], "RPBE": [0.7, 1.22, 2.0, 4.0, 5.3], "bonds_at_the_saddle": "C–H 1.72 Å", "log10_prefactor": 14.7}, {"step": "CHC(C)C* → CHCC* + C*", "times": "1/6", "rev-vdW-DF2": [-1.18, 0.61, 7.2, 8.3, 9.1], "r²SCAN+rVV10": [-1.29, 0.68, 6.5, 7.8, 8.6], "optB88-vdW": [-1.16, 0.69, 6.4, 7.6, 8.5], "RPBE": [-1.2, 0.67, 6.6, 7.8, 8.6], "bonds_at_the_saddle": "C–C 1.91 Å", "log10_prefactor": 13.7}, {"step": "CH2CC* → CHCC* + H*", "times": "1/6", "rev-vdW-DF2": [0.16, 0.85, 5.6, 7.0, 8.0], "r²SCAN+rVV10": [0.1, 0.86, 5.6, 7.0, 8.0], "optB88-vdW": [0.21, 0.94, 4.7, 6.3, 7.4], "RPBE": [0.24, 0.93, 4.9, 6.4, 7.5], "bonds_at_the_saddle": "C–H 1.56 Å", "log10_prefactor": 14.5}, {"step": "CHCC* → C2* + CH*", "times": "1/3", "rev-vdW-DF2": [-0.59, 1.07, 2.0, 3.9, 5.2], "r²SCAN+rVV10": [-0.72, 1.1, 1.6, 3.6, 5.0], "optB88-vdW": [-0.48, 1.13, 1.3, 3.3, 4.8], "RPBE": [-0.44, 1.18, 0.7, 2.9, 4.4], "bonds_at_the_saddle": "C–C 2.01 Å", "log10_prefactor": 13.3}, {"step": "CH* → C* + H*", "times": "1/3", "rev-vdW-DF2": [-0.01, 0.87, 5.1, 6.5, 7.5], "r²SCAN+rVV10": [-0.07, 0.88, 5.0, 6.5, 7.5], "optB88-vdW": [0.03, 0.93, 4.4, 6.0, 7.1], "RPBE": [0.01, 0.92, 4.6, 6.1, 7.2], "bonds_at_the_saddle": "C–H 1.57 Å", "log10_prefactor": 14.2}, {"step": "2 C* → C2*", "times": "1/4", "rev-vdW-DF2": [-0.15, 1.61, -4.4, -1.4, 0.7], "r²SCAN+rVV10": [-0.09, 1.7, -5.4, -2.3, 0.0], "optB88-vdW": [-0.25, 1.46, -2.9, -0.1, 1.8], "RPBE": [-0.17, 1.54, -3.7, -0.8, 1.2], "bonds_at_the_saddle": "C–C 2.25 Å", "log10_prefactor": 12.7}, {"step": "dmpd* + H* → Hdmpd*", "times": "11/6", "rev-vdW-DF2": [0.65, 0.83, 3.9, 5.5, 6.6], "r²SCAN+rVV10": [0.75, 0.89, 3.2, 4.9, 6.1], "optB88-vdW": [0.56, 0.86, 3.6, 5.2, 6.4], "RPBE": [0.43, 0.79, 4.3, 5.8, 6.9], "bonds_at_the_saddle": "C–H 1.53 Å", "log10_prefactor": 12.8}, {"step": "Hdmpd* → Hdmpd(g)", "times": "11/6", "rev-vdW-DF2": [3.23, 3.23, -15.3, -9.4, -5.2], "r²SCAN+rVV10": [3.68, 3.68, -20.1, -13.3, -8.6], "optB88-vdW": [3.18, 3.18, -14.7, -8.9, -4.8], "RPBE": [1.56, 1.56, 2.4, 5.3, 7.2], "log10_prefactor": 19.0}, {"step": "RuO(dmpd)* → RuO* + dmpd*", "rev-vdW-DF2": [-0.83, 0.24, 10.3, 10.7, 11.0], "r²SCAN+rVV10": [-0.92, 0.24, 10.3, 10.8, 11.1], "optB88-vdW": [-0.74, 0.31, 9.6, 10.2, 10.6], "RPBE": [-0.85, 0.28, 9.9, 10.4, 10.7], "bonds_at_the_saddle": "Ru–C 3.02 Å", "log10_prefactor": 12.9}, {"step": "RuO* → Ru(s) + O*, as at a kink, with no saddle by assumption", "reaction_energy_eV": {"rev-vdW-DF2": -0.44, "r²SCAN+rVV10": -0.44, "optB88-vdW": -0.43, "RPBE": -0.41}}, {"step": "Ru(dmpd)* + O* → RuO(dmpd)*", "rev-vdW-DF2": [0.59, 0.98, 2.4, 4.2, 5.5], "r²SCAN+rVV10": [0.64, 1.05, 1.7, 3.6, 5.0], "optB88-vdW": [0.56, 0.99, 2.4, 4.2, 5.4], "RPBE": [0.67, 1.11, 1.1, 3.1, 4.5], "bonds_at_the_saddle": "Ru–O 2.40 Å", "log10_prefactor": 12.9}]}, {"dose": "O2", "sum": "7/6 O2(g) + 7/12 C2* → 7/6 CO2(g)", "steps": [{"step": "O2(g) → O2*", "times": "7/6", "rev-vdW-DF2": [-2.83, 0.0, 5.2, 5.1, 5.1], "r²SCAN+rVV10": [-2.8, 0.0, 5.2, 5.1, 5.1], "optB88-vdW": [-2.86, 0.0, 5.2, 5.1, 5.1], "RPBE": [-2.23, 0.0, 5.2, 5.1, 5.1]}, {"step": "O2* → 2 O*, with no saddle by assumption", "times": "7/6", "note": "Many starts of O2* fell apart as they relaxed on the learned potential PET-MAD, so the simulation lets it split and rejoin with no saddle, beside any path that has one. DFT didn't test that.", "reaction_energy_eV": {"rev-vdW-DF2": -3.57, "r²SCAN+rVV10": -3.83, "optB88-vdW": -3.57, "RPBE": -3.41}}, {"step": "C2* + O* → CCO*", "times": "7/12", "rev-vdW-DF2": [0.94, 2.08, -9.1, -5.3, -2.5], "r²SCAN+rVV10": [1.05, 2.27, -11.1, -6.9, -3.9], "optB88-vdW": [0.93, 2.06, -9.0, -5.1, -2.4], "RPBE": [0.85, 2.01, -8.4, -4.7, -2.0], "bonds_at_the_saddle": "C–O 1.93 Å", "log10_prefactor": 13.0}, {"step": "CCO* → CO* + C*", "times": "7/12", "rev-vdW-DF2": [-0.47, 0.57, 8.2, 9.2, 9.9], "r²SCAN+rVV10": [-0.55, 0.64, 7.4, 8.6, 9.4], "optB88-vdW": [-0.4, 0.54, 8.5, 9.5, 10.2], "RPBE": [-0.33, 0.44, 9.6, 10.4, 10.9], "bonds_at_the_saddle": "C–C 1.89 Å", "log10_prefactor": 14.2}, {"step": "C* + O* → CO*", "times": "7/12", "rev-vdW-DF2": [0.33, 1.22, -0.2, 2.0, 3.6], "r²SCAN+rVV10": [0.4, 1.34, -1.5, 1.0, 2.7], "optB88-vdW": [0.28, 1.19, 0.2, 2.4, 3.9], "RPBE": [0.35, 1.28, -0.9, 1.5, 3.2], "bonds_at_the_saddle": "C–O 1.93 Å", "log10_prefactor": 12.8}, {"step": "CO* + O* → CO2*", "times": "7/6", "rev-vdW-DF2": [0.99, 1.53, -3.2, -0.3, 1.6], "r²SCAN+rVV10": [1.0, 1.62, -4.2, -1.2, 0.9], "optB88-vdW": [0.97, 1.52, -3.1, -0.3, 1.7], "RPBE": [0.99, 1.55, -3.4, -0.5, 1.5], "bonds_at_the_saddle": "O–C 1.83 Å", "log10_prefactor": 13.1}, {"step": "CO2* → CO2(g)", "times": "7/6", "rev-vdW-DF2": [1.19, 1.19, 3.8, 6.0, 7.5], "r²SCAN+rVV10": [1.48, 1.48, 0.7, 3.4, 5.3], "optB88-vdW": [1.13, 1.13, 4.4, 6.5, 7.9], "RPBE": [0.19, 0.19, 13.0, 13.1, 13.1], "log10_prefactor": 16.4}]}]}, "competing_reactions": {"fastest_steps_of_each_reactant_and_ligand": {"Ru(dmpd)2*": [{"step": "Ru(dmpd)2* → Ru(CH3C(CH)CHC(CH2)CH3)(dmpd)* + H*", "rev-vdW-DF2": [-1.43, 0.11, 12.8, 12.8, 12.8], "r²SCAN+rVV10": [-1.58, 0.15, 12.4, 12.5, 12.6], "optB88-vdW": [-1.47, 0.13, 12.5, 12.6, 12.7], "RPBE": [-1.51, 0.09, 13.0, 13.0, 13.0], "bonds_at_the_saddle": "C–H 1.39 Å", "log10_prefactor": 13.8}, {"step": "Ru(dmpd)2* → Ru(dmpd)* + dmpd*", "values": "as above"}, {"step": "Ru(dmpd)2* → Ru(CH3C(CH2)CHC(CH2)CH2)(dmpd)* + H*", "rev-vdW-DF2": [-1.42, 0.75, 5.8, 7.0, 7.8], "r²SCAN+rVV10": [-1.6, 0.79, 5.4, 6.6, 7.5], "optB88-vdW": [-1.44, 0.78, 5.5, 6.7, 7.6], "RPBE": [-1.55, 0.64, 7.0, 7.9, 8.6], "bonds_at_the_saddle": "C–H 1.44 Å", "log10_prefactor": 13.6}, {"step": "Ru(dmpd)2* → Ru(dmpd)2(g)", "rev-vdW-DF2": [4.76, 4.76, -34.1, -25.0, -18.6], "r²SCAN+rVV10": [5.45, 5.45, -41.4, -31.0, -23.8], "optB88-vdW": [4.5, 4.5, -31.3, -22.7, -16.7], "RPBE": [1.31, 1.31, 2.7, 5.4, 7.2], "log10_prefactor": 16.9}], "O2*": [{"step": "O2* → 2 O*", "rev-vdW-DF2": [-3.57, 0.0, 13.0, 13.0, 13.0], "r²SCAN+rVV10": [-3.83, 0.02, 12.8, 12.9, 12.9], "optB88-vdW": [-3.57, 0.0, 13.0, 13.1, 13.1], "RPBE": [-3.41, 0.0, 13.0, 13.1, 13.1], "bonds_at_the_saddle": "O–O 1.51 Å", "log10_prefactor": 13.1}, {"step": "O2* → O2(g)", "rev-vdW-DF2": [2.83, 2.83, -13.4, -8.3, -4.7], "r²SCAN+rVV10": [2.8, 2.8, -13.1, -8.0, -4.4], "optB88-vdW": [2.86, 2.86, -13.8, -8.6, -4.9], "RPBE": [2.23, 2.23, -7.0, -3.0, -0.2], "log10_prefactor": 16.6}], "dmpd*": [{"step": "dmpd* → CH3C(CH)CHC(CH2)CH3* + H*", "values": "as above"}, {"step": "dmpd* → CH3C(CH2)CHC(CH2)CH2* + H*", "rev-vdW-DF2": [-0.07, 0.77, 6.0, 7.2, 8.1], "r²SCAN+rVV10": [-0.17, 0.78, 5.9, 7.1, 8.0], "optB88-vdW": [0.03, 0.84, 5.2, 6.5, 7.5], "RPBE": [0.08, 0.9, 4.6, 6.0, 7.1], "log10_prefactor": 13.9}, {"step": "dmpd* + O* → CH3C(CH2)CHC(CH2)CH2* + OH*", "rev-vdW-DF2": [0.33, 1.76, -4.5, -1.5, 0.7], "r²SCAN+rVV10": [0.27, 1.8, -4.9, -1.8, 0.4], "optB88-vdW": [0.4, 1.83, -5.2, -2.0, 0.2], "RPBE": [0.41, 2.05, -7.5, -4.0, -1.5], "log10_prefactor": 14.0}]}, "the_precursor_alone": {"about": "One dose and purge of the precursor on the clean face at 400 °C, in rev-vdW-DF2's simulation.", "gases_given_off_less_taken_up_per_nm2": {"H2(g)": 14, "Ru(dmpd)2(g)": -1.4, "Hdmpd(g)": 0.16}, "left_on_each_nm2": {"C2*": 8.9}, "one_of_its_routes": "Ru(dmpd)2(g) → Ru(s) + 11 H2(g) + 7 C2*", "steps": [{"step": "Ru(dmpd)2(g) → Ru(dmpd)2*", "values": "as above"}, {"step": "Ru(dmpd)2* → Ru(CH3C(CH)CHC(CH2)CH3)(dmpd)* + H*", "values": "as above"}, {"step": "Ru(CH3C(CH)CHC(CH2)CH3)(dmpd)* → Ru(dmpd)* + CH3C(CH)CHC(CH2)CH3*", "rev-vdW-DF2": [-0.47, 1.1, 1.9, 4.0, 5.5], "r²SCAN+rVV10": [-0.51, 1.23, 0.6, 2.9, 4.5], "optB88-vdW": [-0.4, 1.08, 2.2, 4.2, 5.6], "RPBE": [-0.64, 0.8, 5.1, 6.6, 7.7], "bonds_at_the_saddle": "Ru–C 3.05 Å", "log10_prefactor": 13.7}, {"step": "Ru(dmpd)* → Ru* + dmpd*", "rev-vdW-DF2": [-0.26, 0.26, 9.8, 10.3, 10.6], "r²SCAN+rVV10": [-0.3, 0.26, 9.9, 10.3, 10.7], "optB88-vdW": [-0.23, 0.25, 9.9, 10.4, 10.7], "RPBE": [-0.23, 0.39, 8.5, 9.2, 9.7], "bonds_at_the_saddle": "Ru–C 2.69 Å", "log10_prefactor": 12.6}, {"step": "dmpd* → CH3C(CH)CHC(CH2)CH3* + H*", "values": "as above"}, {"step": "CH3C(CH)CHC(CH2)CH3* → CH3C(CH)CHC(CH)CH3* + H*", "times": "2", "values": "as above"}, {"step": "CH3C(CH)CHC(CH)CH3* → CH3C(C)CHC(CH)CH3* + H*", "times": "2", "values": "as above"}, {"step": "CH3C(C)CHC(CH)CH3* → CH3C(CH)CHC(C)CH2* + H*", "times": "2", "values": "as above"}, {"step": "CH3C(CH)CHC(C)CH2* → CH3C(C)CHC(C)CH2* + H*", "times": "2", "values": "as above"}, {"step": "CH3C(C)CHC(C)CH2* → CH3C(C)CH* + CH2CC*", "times": "2", "values": "as above"}, {"step": "CH3C(C)CH* → CH2C(C)CH* + H*", "times": "2", "values": "as above"}, {"step": "CH2C(C)CH* → CH2C(C)C* + H*", "times": "2", "values": "as above"}, {"step": "CH2C(C)C* → CHC(C)C* + H*", "times": "2", "values": "as above"}, {"step": "CHC(C)C* → CHCC* + C*", "times": "2", "values": "as above"}, {"step": "CH2CC* → CHCC* + H*", "times": "2", "values": "as above"}, {"step": "CHCC* → C2* + CH*", "times": "4", "values": "as above"}, {"step": "CH* → C* + H*", "times": "4", "values": "as above"}, {"step": "2 C* → C2*", "times": "3", "values": "as above"}, {"step": "2 H* → H2*, with no saddle by assumption", "times": "11", "note": "Many starts of H2* fell apart as they relaxed on the learned potential PET-MAD, so the simulation lets it split and rejoin with no saddle, beside any path that has one. DFT didn't test that.", "reaction_energy_eV": {"rev-vdW-DF2": 0.68, "r²SCAN+rVV10": 0.75, "optB88-vdW": 0.67, "RPBE": 0.64}}, {"step": "H2* → H2(g)", "times": "11", "rev-vdW-DF2": [0.61, 0.61, 7.9, 9.0, 9.7], "r²SCAN+rVV10": [0.76, 0.76, 6.3, 7.6, 8.5], "optB88-vdW": [0.55, 0.55, 8.5, 9.5, 10.1], "RPBE": [0.41, 0.41, 10.0, 10.7, 11.1], "log10_prefactor": 14.3}, {"step": "Ru* → Ru(s)", "reaction_energy_eV": {"rev-vdW-DF2": -0.42, "r²SCAN+rVV10": -0.42, "optB88-vdW": -0.39, "RPBE": -0.36}}]}, "by_thermodynamics": {"about": "Each reactant's most favourable overall reaction by itself or with the film, whatever its rate, among the calculated solids and this network's gases, by rev-vdW-DF2's free energy at 300 °C.", "Ru(dmpd)2": {"reaction": "Ru(dmpd)2(g) → Ru(s) + 17/2 C(s) + 11/2 CH4(g)", "electronic energy, and free energy at 200, 300 and 400 °C with each gas at 1 bar, in eV": {"rev-vdW-DF2": [-5.66, -8.75, -9.32, -9.88], "r²SCAN+rVV10": [-5.77, -8.85, -9.43, -9.98], "optB88-vdW": [-5.76, -8.85, -9.42, -9.97], "RPBE": [-5.35, -8.43, -9.01, -9.56]}, "agreement": "The functionals agree on the sign at 300 °C, where they differ by up to 0.42 eV, or 5% of its mean size."}, "O2": {"reaction": "Ru(s) + O2(g) → RuO2(s)", "electronic energy, and free energy at 200, 300 and 400 °C with each gas at 1 bar, in eV": {"rev-vdW-DF2": [-3.52, -2.56, -2.37, -2.18], "r²SCAN+rVV10": [-3.73, -2.77, -2.58, -2.4], "optB88-vdW": [-3.79, -2.83, -2.64, -2.45], "RPBE": [-2.5, -1.54, -1.35, -1.16]}, "agreement": "The functionals agree on the sign at 300 °C, where they differ by up to 1.29 eV, or 58% of its mean size."}}, "decomposition_in_the_gas": {"method": "Single points in Gaussian bases in our DFT code, on PBE0-D3(BJ) structures, for the single steps that a search with the learned potential OrbMol-v2 found likeliest. Saddles have transition-state theory's rates, and bonds that break without one a ceiling, from rejoining at every collision. The rates are for 10 Pa of the vapour in 100 Pa of N2, and are forward ones alone, so less is lost where the products rejoin. Surfaces, chains and routes of several steps aren't counted, and can be far faster. Against 5 measured rates of silanes' and aluminium alkyls' eliminations at high pressure, the rates were off by a mean factor of 18.1 in ωB97M-V, 19.8 in PBE0-D3(BJ) and 86.0 in r²SCAN-D4. As free-energy barriers, in ωB97M-V, 8 differences between them of over 0.2 eV (0.68 on average) were 29% off, and 100% had the right sign. So ωB97M-V missed our pass mark (tenfold, with differences under 50% off and 85% right in sign). No transition metal's rate was checked, nor the slowing at low pressure. These rates aren't in the simulation.", "Ru(dmpd)2": {"fastest_at_400_°C": "Ru(dmpd)2 → Ru(CH3C(CH2)CHC(CH2)CH2) + Hdmpd", "log10 of a ceiling on the calculated channels' forward rate per second at 200, 300 and 400 °C": {"ωB97M-V": [-21.6, -14.0, -8.7], "PBE0-D3(BJ)": [-21.3, -13.8, -8.5], "r²SCAN-D4": [-21.9, -14.2, -8.9], "ωB97M(2)": [-26.0, -18.2, -12.5], "CCSD(T)": [-24.2, -16.2, -10.5]}}, "O2": {"fastest_at_400_°C": "O2 → 2 O", "log10 of a ceiling on the calculated channels' forward rate per second at 200, 300 and 400 °C": {"ωB97M-V": [-48.3, -38.7, -32.0], "PBE0-D3(BJ)": [-49.1, -39.4, -32.5], "r²SCAN-D4": [-51.4, -41.2, -34.1], "ωB97M(2)": [-47.9, -38.4, -31.7], "CCSD(T)": [-45.8, -36.6, -30.2]}}}}, "simulated_growth": {"about": "Simulated every 25 °C. Growth is the metal's atoms a nm² in the last cycle, and counts from 0.15. It's unlimited, as in chemical vapour deposition, if it's over 30 or if a dose of the precursor by itself still deposits over a quarter as much after 200 to 1,900 s of it, on the shared steps, which lack any traps or routes that this cycle's add. That deposit may then still be changing, by tenfold or more. What one reactant deposits otherwise is named at about that share, and etching is a net loss of the metal. Such rates assume an endless supply of gas. Self-limited growth needn't be saturated, since the cycle may clear the residues that stop a reactant by itself. A window is where growth is self-limited, the metal's share of the deposit is within 9 at.% of the film's, the precursor doesn't go on depositing with its residues, and no foreign solid is named. One is named only if it's favoured at the end of every dose (in unlimited growth, of the precursor's), among the elements and the incomplete set of compounds, nearly all binary, that were calculated. The face also has to hold over one atom a nm² of each of its foreign elements, even if only in whole ligands, so a solid may be favoured within a window too. Of several, the one that gains most for each of its atoms is named, though another may be more stable. Wherever growth passed those tests as self-limited, up to five cycles were also run with the precursor's dose 100 times as long, and likewise with that of any co-reactant with Al or Zn. The precursor's part of a deposit is its metal, and that co-reactant's is all the rest. Unless that part was then under 4.5 atoms a nm², or under 7.5 times the usual growth, whole runs followed with the dose 10 and 100 times as long, and one that swings gives its mean. A rise from one length to the next is steep if each usual dose's length adds over 0.15 atoms a nm², and over a quarter of the usual growth. Growth doesn't count as self-limited where that part passes 45 atoms a nm² (80 for the precursor on a metal, with a co-reactant of Si or B, or with one of Al or Zn where the precursor alone deposits under 0.15) with or after a steep rise, even if it then levels off. Where the hundredfold dose gave under 45, but over 13.5 and over 22.5 times the usual growth, a dose 1,000 times as long was run too, which counts only if its own rise is steep. All those runs start from the clean face, which a longer dose can poison sooner, so a rise can be missed. The amounts are given up to 400 °C, and not for the further runs. All four functionals put every checked deposition from a halide, a carbonyl or RuO4 too far uphill, by about half of its enthalpy's mean size, so a lack of growth, or etching, may be false even where they agree.", "doubt": "In the model all sites are alike, and each fragment and top has the best place that was found, so on this face every site can act as the step's edge, and the terraces have no paths of their own. As the precursor lands, a ligand already lets go of much of its hold on the metal, so its binding includes that, and its first barriers aren't those of the whole molecule. Whether a search finds such a form is partly chance, and can make similar precursors' binding differ by over 2 eV. The precursor's carbon has no sink in the model's main runs, so any that stays shuts the face, and limits the growth by assumption. A lack of deposition by the precursor alone, or a window's upper end, is therefore no sign that it's stable. In the other limit, if its carbon can also become graphite with no barrier, which may be too easy, the precursor alone first goes on depositing at 175 °C in rev-vdW-DF2. Only bare C atoms and chains become graphite, so any other fragments can jam the face, and delay that by over 100 K. RuO2 or RuO3 leaves as fast as its vapour pressure in the model allows at 550 to 650 °C in rev-vdW-DF2; 600 to 650 °C in r²SCAN+rVV10; 525 to 650 °C in optB88-vdW; 400 to 575 °C in RPBE. That rate is an upper bound, and the pressure can be several powers of ten off, so any etching, onset or end of growth there is unsure. Up to 400 °C the film is etched as RuO4 in only some functionals (250 to 400 °C in RPBE), so that may be their error. Near or below the simulated amounts of O*, DFT's layers rebuild the face or react, so their saturation is unsure, and a real face may go on reacting. Whether rev-vdW-DF2 has a window rests on which adsorbates are assumed to crowd each other.", "rev-vdW-DF2": {"outcomes": {"50 to 125 °C": "no growth of Ru, with solid RuO2 favoured", "150 °C": "self-limited growth, with solid RuO2 favoured", "175 to 475 °C": "self-limited growth", "500 to 650 °C": "etching"}, "°C": [100, 150, 200, 250, 300, 350, 400], "Ru in a cycle": [0, 1.2, 3.9, 3.3, 3.1, 2.7, 2.1], "Ru from the precursor alone, with no sink for its carbon": [0.0058, 0, 0, 0, 0, 0, 0], "Ru from the precursor alone, if its residues can form solids, and its carbon graphite, with no barrier": [0.0087, 0, 6.5, 6.1, 17, 140, 960], "C left in broken ligands by its first dose": [10, 17, 17, 17, 18, 18, 18], "at_125_°C_where_the_cycles_give_no_growth": {"left_on_each_nm2": {"O*": 18, "RuO(dmpd)*": 1.8, "CHCC*": 0.3}, "most_limiting_step": "None was confirmed. Making Ru(CH3C(CH)CHC(CH2)CH3)* → Ru* + CH3C(CH)CHC(CH2)CH3* ten times faster both ways raises the growth a few cycles later from 6.9e-08 to 6.4e-07, the most of 36 tried that pile up no residue, but that gain fades. Over the last 20 of 200 more cycles the mean growth is 5.5e-08 with that haste, and 5.4e-08 without. No other step was followed so long."}}, "r²SCAN+rVV10": {"outcomes": {"50 to 150 °C": "no growth of Ru, with solid RuO2 favoured", "175 °C": "self-limited growth, with solid RuO2 favoured", "200 to 500 °C": "self-limited growth", "525 to 650 °C": "etching"}, "°C": [100, 150, 200, 250, 300, 350, 400], "Ru in a cycle": [0, 0, 4.3, 4.1, 3.9, 3.6, 3.1], "Ru from the precursor alone, with no sink for its carbon": [0.016, 0, 0, 0, 0, 0, 0], "Ru from the precursor alone, if its residues can form solids, and its carbon graphite, with no barrier": [0.012, 0, 0.099, 5.6, 7.2, 28, 200], "C left in broken ligands by its first dose": [8.2, 12, 18, 18, 18, 18, 18], "at_150_°C_where_the_cycles_give_no_growth": {"left_on_each_nm2": {"O*": 18, "RuO(dmpd)*": 1.6, "CHCC*": 0.82, "CH2C(C)CCCH*": 0.12}, "most_limiting_step": "Ru(CH3C(CH)CHC(CH2)CH3)* → Ru* + CH3C(CH)CHC(CH2)CH3*, in the dose and purge of O2. Its barrier on the bare face is 1.56 eV. Made ten times faster both ways, it raises the growth a few cycles later from 9.3e-08 to 7.7e-07, the most of 39 tried that pile up no residue. Over the last 20 of 200 more cycles the mean growth is 2.4e-07 with that haste, and 8.3e-08 without. It makes a bare adatom, which real growth may not need."}}, "optB88-vdW": {"outcomes": {"50 to 150 °C": "no growth of Ru, with solid RuO2 favoured", "175 to 225 °C": "self-limited growth, with solid RuO2 favoured", "250 to 475 °C": "self-limited growth", "500 to 650 °C": "etching"}, "°C": [100, 150, 200, 250, 300, 350, 400], "Ru in a cycle": [0, 0, 1.4, 2.6, 2.7, 2.4, 1.9], "Ru from the precursor alone, with no sink for its carbon": [0, 0, 0, 0, 0, 0, 0], "Ru from the precursor alone, if its residues can form solids, and its carbon graphite, with no barrier": [0, 0.014, 6.3, 4.8, 8.6, 65, 480], "C left in broken ligands by its first dose": [17, 18, 18, 18, 18, 18, 18], "at_150_°C_where_the_cycles_give_no_growth": {"left_on_each_nm2": {"O*": 18, "RuO(dmpd)*": 1.9, "CHCC*": 0.066}, "most_limiting_step": "Ru(dmpd)* → Ru* + dmpd*, in the dose and purge of Ru(dmpd)2. Its barrier on the bare face is 0.25 eV. Made ten times faster both ways, it raises the growth a few cycles later from 1e-08 to 6e-08, the most of 51 tried that pile up no residue. Over the last 20 of 200 more cycles the mean growth is 4.9e-08 with that haste, and 5.3e-09 without. It makes a bare adatom, which real growth may not need."}}, "RPBE": {"outcomes": {"50 to 125 °C": "no growth of Ru, with solid RuO2 favoured", "150 to 225 °C": "self-limited growth", "250 to 650 °C": "etching"}, "°C": [100, 150, 200, 250, 300, 350, 400], "Ru in a cycle": [0, 0.97, 0.84, -0.3, -190, -2900, -22000], "Ru from the precursor alone, with no sink for its carbon": [0, 0, 0, 0, 0, 0, 0], "Ru from the precursor alone, if its residues can form solids, and its carbon graphite, with no barrier": [0, 0, 0.61, 1.7, 8.5, 390, 1000], "C left in broken ligands by its first dose": [18, 18, 17, 17, 17, 16, 13], "at_125_°C_where_the_cycles_give_no_growth": {"left_on_each_nm2": {"O*": 13, "RuO(dmpd)*": 1.4, "CHCC*": 1.4, "CH2C(C)CCCH*": 0.14}}}, "rev-vdW-DF2, if every adsorbate crowds every other": {"50 to 75 °C": "no growth of Ru", "100 °C": "no growth of Ru, with solid RuO2 favoured", "125 to 150 °C": "no growth of Ru, with solid C favoured", "175 to 400 °C": "no growth of Ru, with solid RuO2 favoured", "425 to 450 °C": "etching, with solid RuO2 favoured", "475 to 650 °C": "etching"}}, "one_simulated_cycle": {"about": "Cycle 3 of rev-vdW-DF2's simulation at 300 °C, on each nm². Only the largest amounts are given.", "doses": [{"dose": "Ru(dmpd)2", "gases_given_off_less_taken_up": {"H2(g)": 18, "CO(g)": 9.6, "H2O(g)": 3.2, "Ru(dmpd)2(g)": -3.1, "Hdmpd(g)": 2.1, "CO2(g)": 1.3}, "left_after_its_purge": {"C2*": 8.8}}, {"dose": "O2", "gases_given_off_less_taken_up": {"O2(g)": -25, "CO2(g)": 18}, "left_after_its_purge": {"O*": 15}}]}, "simulated_window_up_to_400_°C": {"rev-vdW-DF2": "175 to 400 °C", "r²SCAN+rVV10": "200 to 400 °C", "optB88-vdW": "250 to 400 °C", "RPBE": "150 to 225 °C", "agreement": "All have one, but no temperature is in all of them.", "rev-vdW-DF2, if every adsorbate crowds every other": "none", "what the precursor's own deposition leaves of each window if its carbon can also become graphite with no barrier": {"rev-vdW-DF2": "none", "r²SCAN+rVV10": "200 °C", "optB88-vdW": "none", "RPBE": "150 to 175 °C"}, "caveat": "Within rev-vdW-DF2's window, a long dose of the precursor by itself favours solid C. It might go on decomposing on that solid, which the model can't show, so a real window may end far lower.", "solids_within_a_cycle": "At 300 °C rev-vdW-DF2 favours solid C after Ru(dmpd)2, by 0.64 eV an atom; and RuO2 after O2, by 0.68 eV an atom. The model keeps such atoms on top, for another dose to remove, so a real film may be less pure, or that solid.", "self-limited growth, without the window's other conditions": {"rev-vdW-DF2": "150 to 400 °C", "r²SCAN+rVV10": "175 to 400 °C", "optB88-vdW": "175 to 400 °C", "RPBE": "150 to 225 °C"}}}